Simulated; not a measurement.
{"material": "amorphous Ti₀.₈La₀.₂O₁.₉ on monolayer MoS₂", "family": "amorphous insulators on monolayer channels", "design": {"channel": "MoS2", "host": "Ti", "guest": "La", "share": 0.2, "nitrogen": 0}, "what": "one cell of amorphous Ti₀.₈La₀.₂O₁.₉", "formula": "La8Ti32O76", "method": "Quenched from the melt with the learned potential PET-MAD, which also gave the vibrations, and relaxed with its cell in r²SCAN (our DFT code). The gap with vibrations is from one snapshot, so its difference from the gap at rest is noisy. A gap is at Γ. It passes over one filled level for every 20 anions, and up to as many empty ones that are spread over fewer than ten atoms. The number of empty levels that are passed over is 1 in r²SCAN, 1 in HSE06, and in dielectric-dependent PBE0 1 at rest and 2 in the snapshot. So those four gaps may not all end on the same level. With 1 empty level passed over in each, and the same filled ones, the gaps would be 3.39, 4.60, 4.99 and 4.50 eV. Our DFT code is version 0.2.0, and VASP is version 6.6.1, in our patched build r10. PET-MAD gives forces in two ways, as the gradient of its energy and by a quicker direct prediction, which needn't agree with it. This cell was quenched with the gradient, and the glasses in the method's own check against measurements with the direct forces. The optical permittivity is from r²SCAN in VASP.", "check_against_measurements": {"summary": "This method failed its check, against 20 barriers for holes by photoemission on MoS₂ and WS₂ of one or more layers. A change of insulator was 1.31 eV off (root mean square), where 0.5 was allowed and predicting no change gives 1.28. The values were 1.0 eV off, and the worst, one each of TiO₂ and ZnO, 2.5 eV. Three changes of channel on silica were 0.95 eV off, against 0.57. Six conduction edges by internal photoemission were from 0.4 eV too low to 1.4 eV too high. These figures are from before hydrogen was tethered to the anions in the melt. The channel's gap, which the barrier for electrons subtracts, is unchecked, as are the density, the permittivity and the bonds.", "properties": {}}, "caveats": ["By our own rule, a cell is partly crystallised if its cations' strongest Bragg peak is over half a perfect crystal's. Glassy ones have 0.15 to 0.4 of it, and some lie between.", "The hybrid's gaps of these glasses can miss those of real films by about 2 eV either way. Silica's is 9.9 eV against a measured 8.9 (Afanas'ev and Stesmans, 2000)."], "quench_ps": 14.4, "partly_crystallised": false, "density_g_cm3": 4.112, "optical_permittivity_zz": 4.729, "gap_ev": {"r2scan": 3.389, "hse06": 4.599, "dielectric_dependent_pbe0": 4.99, "dielectric_dependent_pbe0_with_vibrations": 4.603}, "cations": {"La": {"anions_around": 7.125, "median_bond_angstrom": 2.495}, "Ti": {"anions_around": 5.375, "median_bond_angstrom": 1.925}}, "largest_force_left_ev_angstrom": 0.044, "structure_from_learned_potential": {"lattice_angstrom": [[11.628, 0.0, 0.0], [0.0, 11.628, 0.0], [0.0, 0.0, 11.628]], "sites_fractional": [["O", 0.2918, 0.205, 0.1434], ["O", 0.9291, 0.4807, 0.4526], ["O", 0.5503, 0.1483, 0.5178], ["O", 0.6982, 0.6658, 0.2577], ["Ti", 0.2336, 0.5583, 0.2245], ["O", 0.0905, 0.9306, 0.4798], ["O", 0.5264, 0.4665, 0.8523], ["Ti", 0.9479, 0.1498, 0.3826], ["Ti", 0.3044, 0.278, 0.2983], ["Ti", 0.5428, 0.9976, 0.4782], ["O", 0.4423, 0.2794, 0.3564], ["La", 0.6707, 0.1261, 0.7082], ["Ti", 0.3508, 0.8088, 0.652], ["O", 0.8457, 0.998, 0.0127], ["Ti", 0.9611, 0.0058, 0.5895], ["O", 0.2216, 0.6803, 0.1117], ["Ti", 0.7415, 0.607, 0.9769], ["Ti", 0.8173, 0.8085, 0.7757], ["Ti", 0.5542, 0.6481, 0.28], ["Ti", 0.7918, 0.3763, 0.4374], ["O", 0.2423, 0.8831, 0.2982], ["O", 0.0804, 0.752, 0.2768], ["O", 0.7467, 0.2577, 0.1047], ["O", 0.2819, 0.4105, 0.1951], ["Ti", 0.0678, 0.4075, 0.402], ["Ti", 0.6883, 0.9776, 0.9622], ["O", 0.3094, 0.6107, 0.3452], ["O", 0.4047, 0.7569, 0.8211], ["O", 0.4923, 0.543, 0.1777], ["O", 0.2665, 0.3673, 0.7464], ["O", 0.4575, 0.1072, 0.7585], ["La", 0.2424, 0.055, 0.5459], ["O", 0.636, 0.376, 0.4613], ["O", 0.175, 0.8532, 0.9267], ["O", 0.429, 0.9208, 0.5698], ["O", 0.6622, 0.9347, 0.124], ["Ti", 0.6482, 0.4345, 0.7747], ["Ti", 0.5071, 0.3087, 0.5041], ["O", 0.4369, 0.0064, 0.1334], ["O", 0.4887, 0.7843, 0.2308], ["O", 0.2461, 0.129, 0.3428], ["O", 0.9666, 0.8696, 0.8304], ["O", 0.5407, 0.9015, 0.9295], ["O", 0.6621, 0.9598, 0.5741], ["O", 0.7339, 0.9652, 0.8121], ["Ti", 0.6433, 0.2716, 0.9967], ["O", 0.0364, 0.1588, 0.5212], ["O", 0.2257, 0.3569, 0.4165], ["O", 0.0833, 0.375, 0.5782], ["O", 0.8791, 0.1212, 0.6697], ["O", 0.6523, 0.523, 0.6364], ["O", 0.1074, 0.5269, 0.8294], ["Ti", 0.3311, 0.321, 0.034], ["Ti", 0.1344, 0.8765, 0.7779], ["O", 0.6992, 0.2951, 0.8462], ["O", 0.8592, 0.8165, 0.3605], ["Ti", 0.9898, 0.9498, 0.9698], ["O", 0.8474, 0.5754, 0.0883], ["O", 0.6735, 0.4524, 0.0371], ["O", 0.0676, 0.0769, 0.9575], ["O", 0.7507, 0.7654, 0.9231], ["La", 0.3636, 0.0136, 0.9389], ["Ti", 0.1378, 0.7942, 0.4246], ["O", 0.6359, 0.7529, 0.7272], ["La", 0.2524, 0.6486, 0.905], ["O", 0.3514, 0.4857, 0.9922], ["O", 0.5399, 0.3095, 0.6796], ["O", 0.7205, 0.7257, 0.5099], ["O", 0.0943, 0.5178, 0.2884], ["O", 0.7958, 0.4394, 0.2863], ["O", 0.3518, 0.2246, 0.9073], ["O", 0.8686, 0.8805, 0.6177], ["O", 0.3343, 0.2333, 0.5967], ["O", 0.6521, 0.9373, 0.3597], ["Ti", 0.308, 0.0177, 0.2399], ["Ti", 0.9608, 0.2593, 0.6425], ["Ti", 0.6055, 0.6576, 0.5914], ["Ti", 0.2528, 0.3891, 0.5811], ["O", 0.9483, 0.3654, 0.0938], ["O", 0.0109, 0.8673, 0.1065], ["La", 0.8377, 0.9458, 0.2177], ["Ti", 0.1359, 0.3767, 0.8393], ["O", 0.5223, 0.6264, 0.4395], ["La", 0.0179, 0.5829, 0.6423], ["O", 0.8725, 0.6806, 0.7272], ["Ti", 0.5416, 0.9262, 0.2274], ["O", 0.8737, 0.0199, 0.4431], ["O", 0.9718, 0.0887, 0.2417], ["O", 0.8152, 0.2324, 0.3931], ["La", 0.0633, 0.2123, 0.1084], ["Ti", 0.5094, 0.497, 0.0301], ["O", 0.8398, 0.3429, 0.6024], ["Ti", 0.5564, 0.761, 0.8648], ["O", 0.4414, 0.9985, 0.3464], ["O", 0.4054, 0.441, 0.5284], ["O", 0.0283, 0.2884, 0.3202], ["O", 0.0395, 0.6933, 0.4847], ["O", 0.0147, 0.2956, 0.7858], ["O", 0.7592, 0.5285, 0.8479], ["O", 0.4957, 0.327, 0.052], ["Ti", 0.1585, 0.8275, 0.1603], ["O", 0.0876, 0.0073, 0.6852], ["O", 0.2288, 0.5449, 0.5759], ["O", 0.6171, 0.1166, 0.9564], ["Ti", 0.3634, 0.6024, 0.4984], ["Ti", 0.8115, 0.412, 0.1313], ["La", 0.9007, 0.6327, 0.3045], ["O", 0.2225, 0.9746, 0.1113], ["O", 0.4394, 0.6721, 0.6274], ["O", 0.2762, 0.762, 0.5156], ["Ti", 0.771, 0.8703, 0.481], ["O", 0.5715, 0.6468, 0.9793], ["O", 0.1753, 0.7393, 0.7217], ["O", 0.1713, 0.3414, 0.9859], ["O", 0.2833, 0.9364, 0.7339], ["Ti", 0.4063, 0.2482, 0.7464]]}, "structure_after_r2scan": {"lattice_angstrom": [[11.45, 0.107, 0.204], [0.107, 11.784, -0.021], [0.204, -0.021, 11.553]], "sites_fractional": [["O", 0.2871, 0.2023, 0.1269], ["O", 0.9299, 0.4851, 0.445], ["O", 0.5562, 0.1492, 0.5158], ["O", 0.6906, 0.6381, 0.2558], ["Ti", 0.2651, 0.5596, 0.2179], ["O", 0.1009, 0.9289, 0.4693], ["O", 0.5296, 0.4699, 0.8568], ["Ti", 0.9663, 0.1555, 0.374], ["Ti", 0.3027, 0.2709, 0.29], ["Ti", 0.5382, 0.9993, 0.4909], ["O", 0.4423, 0.2713, 0.3491], ["La", 0.6797, 0.1292, 0.7033], ["Ti", 0.3473, 0.8112, 0.6777], ["O", 0.8464, 0.0077, 0.0176], ["Ti", 0.9704, 0.0004, 0.5767], ["O", 0.2279, 0.676, 0.1158], ["Ti", 0.7465, 0.5983, 0.9745], ["Ti", 0.8128, 0.8075, 0.7759], ["Ti", 0.5444, 0.643, 0.2861], ["Ti", 0.7974, 0.3742, 0.4317], ["O", 0.2498, 0.8653, 0.2805], ["O", 0.0764, 0.7535, 0.2746], ["O", 0.7369, 0.257, 0.1063], ["O", 0.2864, 0.4008, 0.1912], ["Ti", 0.0739, 0.4128, 0.3872], ["Ti", 0.6866, 0.9871, 0.9699], ["O", 0.3035, 0.6208, 0.353], ["O", 0.4046, 0.7542, 0.8379], ["O", 0.4567, 0.5538, 0.1827], ["O", 0.2626, 0.3668, 0.741], ["O", 0.4696, 0.115, 0.753], ["La", 0.2532, 0.0566, 0.533], ["O", 0.6389, 0.3754, 0.45], ["O", 0.1442, 0.8253, 0.9649], ["O", 0.4175, 0.9299, 0.5918], ["O", 0.6555, 0.946, 0.1339], ["Ti", 0.6501, 0.4322, 0.7714], ["Ti", 0.5055, 0.3085, 0.4938], ["O", 0.4264, 0.0004, 0.1454], ["O", 0.4966, 0.7852, 0.2426], ["O", 0.2369, 0.1275, 0.337], ["O", 0.9595, 0.8561, 0.8336], ["O", 0.546, 0.9034, 0.9393], ["O", 0.6593, 0.9586, 0.5835], ["O", 0.7353, 0.9681, 0.819], ["Ti", 0.6369, 0.2769, 0.9986], ["O", 0.0495, 0.1568, 0.5152], ["O", 0.2315, 0.3594, 0.4096], ["O", 0.0829, 0.375, 0.569], ["O", 0.8897, 0.1188, 0.6637], ["O", 0.6543, 0.5255, 0.6366], ["O", 0.0943, 0.5293, 0.8216], ["Ti", 0.3234, 0.3319, 0.0338], ["Ti", 0.1458, 0.9167, 0.8049], ["O", 0.6983, 0.2939, 0.8469], ["O", 0.8467, 0.8142, 0.3535], ["Ti", 0.9778, 0.9218, 0.9739], ["O", 0.8573, 0.5634, 0.0798], ["O", 0.6718, 0.4535, 0.0411], ["O", 0.0777, 0.0323, 0.9216], ["O", 0.7534, 0.756, 0.9242], ["La", 0.3932, 0.0467, 0.9459], ["Ti", 0.1471, 0.7886, 0.418], ["O", 0.63, 0.7543, 0.7352], ["La", 0.2337, 0.6534, 0.9063], ["O", 0.3454, 0.4939, 0.9953], ["O", 0.5463, 0.3154, 0.6741], ["O", 0.7159, 0.7307, 0.5154], ["O", 0.1097, 0.5202, 0.2786], ["O", 0.8127, 0.4287, 0.278], ["O", 0.3667, 0.2434, 0.9003], ["O", 0.8734, 0.883, 0.6137], ["O", 0.3414, 0.2373, 0.5885], ["O", 0.6472, 0.942, 0.3689], ["Ti", 0.2903, 0.0077, 0.2367], ["Ti", 0.9661, 0.2571, 0.6353], ["Ti", 0.6018, 0.6593, 0.5981], ["Ti", 0.2549, 0.3914, 0.5748], ["O", 0.9472, 0.3382, 0.0723], ["O", 0.9818, 0.8546, 0.1194], ["La", 0.8304, 0.9625, 0.2289], ["Ti", 0.1277, 0.3815, 0.8326], ["O", 0.5189, 0.6302, 0.448], ["La", 0.0047, 0.5752, 0.6316], ["O", 0.8621, 0.6824, 0.7148], ["Ti", 0.5349, 0.9281, 0.2442], ["O", 0.8847, 0.0206, 0.438], ["O", 0.9813, 0.0915, 0.2328], ["O", 0.8266, 0.2294, 0.3922], ["La", 0.067, 0.1841, 0.0757], ["Ti", 0.5039, 0.502, 0.0324], ["O", 0.8409, 0.3407, 0.5988], ["Ti", 0.5565, 0.7613, 0.8789], ["O", 0.4276, 0.995, 0.3671], ["O", 0.4061, 0.4411, 0.5215], ["O", 0.0406, 0.2898, 0.3089], ["O", 0.0456, 0.6949, 0.4843], ["O", 0.0155, 0.2892, 0.781], ["O", 0.7656, 0.5196, 0.8444], ["O", 0.4906, 0.3374, 0.0595], ["Ti", 0.1469, 0.8244, 0.1478], ["O", 0.102, 0.9986, 0.677], ["O", 0.2255, 0.5468, 0.5847], ["O", 0.6025, 0.1206, 0.965], ["Ti", 0.3552, 0.6165, 0.5067], ["Ti", 0.8176, 0.4031, 0.1227], ["La", 0.9035, 0.6342, 0.2912], ["O", 0.1906, 0.9863, 0.1187], ["O", 0.4336, 0.6757, 0.6406], ["O", 0.282, 0.765, 0.5221], ["Ti", 0.7705, 0.8701, 0.4853], ["O", 0.5742, 0.6447, 0.9895], ["O", 0.1947, 0.7745, 0.7346], ["O", 0.1682, 0.3399, 0.9765], ["O", 0.2966, 0.9528, 0.7903], ["Ti", 0.4116, 0.2537, 0.7389]]}, "run_times": ["r²SCAN and HSE06 on the channel in our DFT code, 2 runs (3 to 12 atoms): 8 to 30 s each on 16 vCPUs (AMD EPYC, Intel Xeon).", "melt and quench of the film with PET-MAD, 16 runs (128 atoms): 2,041 to 2,748 s each on 4 vCPUs (AMD EPYC).", "relaxation of the sheet on the film with PET-MAD and D3, 16 runs (164 atoms): 357 to 690 s each on 4 vCPUs (AMD EPYC).", "r²SCAN+rVV10 relaxation of the stack in our DFT code, 15 runs (164 atoms): 71 to 168 s each on 16 vCPUs (AMD EPYC, Intel Xeon).", "melt, quench and vibrations of the glass with PET-MAD, on its energy's gradient, 6 runs (116 atoms): 4,289 to 5,906 s each on 4 vCPUs (AMD EPYC).", "r²SCAN relaxation of the glass in our DFT code, 6 runs (116 atoms): 348 to 1,208 s each on 16 vCPUs (AMD EPYC, Intel Xeon).", "levels of the glass in our DFT code, once with HSE06 and twice with dielectric-dependent PBE0, 6 runs (116 atoms): 371 to 544 s each on 16 vCPUs (AMD EPYC).", "r²SCAN+rVV10 relaxation of the stack in our DFT code, with no result as it stopped with an error, 2 runs: 251 to 254 s each on 16 vCPUs (AMD EPYC)."]}